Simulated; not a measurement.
{"formula": "Rb3KMn2Cl8", "space_group": "P-3m1", "property": "magnetic ground state among collinear orders", "method": {"name": "r²SCAN+U+rVV10 (U = 1.7 eV on Mn)", "program": "dft", "known_error": "On oxides and halides with a U in our tests, it told rightly whether a magnet has a net moment or is an antiferromagnet in 158 of 184, missed measured ordered moments by 0.3 μB on average, and gave an order to 10 of 11 that really have none. Its competing phases and elements may have used any of our builds. Put on one zero, their energies agreed within 0.13 meV per atom in nine of ten, but about one magnetic run in fifty ended in another state."}, "notes": ["The moments are spins alone, and a site's is that within a sphere whose radius is about 0.4 of its atom's shortest bond.", "A label such as Cl1 counts that element's sites, in the structure's order.", "In our tests on five chlorides and bromides, the gap in r²SCAN with a U was up to 1.5 eV too narrow."], "caution": "Some of these results are doubtful; see the notes after them.", "values": {"magnetic_order": "antiferromagnetic", "kind_of_order_is_decided_in_this_method": false, "net_moment_μB_per_formula_unit": 0.0, "site_moments_μB": {"Mn": [4.27, -4.27], "Cl1": [0.03, -0.03], "Cl2": [0.03, -0.03]}, "list_of_orders": [{"order": "spins opposed in 2/3 of the Mn–Mn pairs at 5.46 Å and 2/3 at 7.36 Å", "energy_meV_per_magnetic_atom": -0.5}, {"order": "spins opposed in 2/3 of the Mn–Mn pairs at 5.46 Å and 1/3 at 7.36 Å", "energy_meV_per_magnetic_atom": -0.5}, {"order": "spins opposed in 1/3 of the Mn–Mn pairs at 5.46 Å and 2/3 at 7.36 Å", "energy_meV_per_magnetic_atom": -0.5}, {"order": "spins opposed in 1/3 of the Mn–Mn pairs at 5.46 Å and 1/3 at 7.36 Å", "energy_meV_per_magnetic_atom": -0.4}, {"order": "the ground state's order (spins opposed in all of the Mn–Mn pairs at 5.46 Å and all at 7.36 Å)", "energy_meV_per_magnetic_atom": -0.4}, {"order": "parallel spins", "energy_meV_per_magnetic_atom": 0}]}, "structure": {"cell": {"a": 7.461, "c": 9.326}, "sites": [["Rb", "1a", 0, 0, 0], ["Rb", "2d", "1/3", "2/3", 0.3975], ["K", "1b", 0, 0, 0.5], ["Mn", "2d", "1/3", "2/3", 0.8199], ["Cl", "2d", "1/3", "2/3", 0.0663], ["Cl", "6i", 0.1704, 0.8296, 0.7037]], "relaxed_in": "r²SCAN+U+rVV10 (U = 1.7 eV on Mn)", "starting_structure": "a calculated one from the Alexandria database"}, "ground_state": {"method": "r²SCAN+U+rVV10", "program": "dft", "energy_above_hull_meV_per_atom": 90}, "notes_on_the_results": {"notes": ["By their coarse meshes of k-points, the list's energies can be several meV off.", "The lowest orders that were compared lie within 1 meV per magnetic atom of each other, so in this method the crystal would order only below about 10 K, if at all, unless other pairs of spins couple more strongly.", "The magnetic order is undecided, since the lowest states are too close to rank with confidence. One of them has a net moment of 10.0 μB per formula unit, and the values are for another. Spins are opposed in all of the Mn–Mn pairs at 5.46 Å and in all at 7.36 Å. The spins form alternating (001) layers, 3.4 to 6.0 Å apart.", "This is the lowest state found from eight collinear starts. The list's distances and energies, per Mn, are from rougher runs with fewer k-points, on the structure relaxed from parallel spins. With the full k-points, and relaxed only where that promised a gain, this state lies 0.4 meV per Mn below parallel spins. Relaxing this order promised next to no gain, so its structure is the one to which the parallel start relaxed. The order that is lowest in the list has no final run to set against this one, so the pattern of the opposed spins is in doubt. The gap depends on the order: in r²SCAN+U+rVV10 and on the same k-points, another state, with a net moment of 10.0 μB per formula unit, has a gap that is 0.08 eV narrower. The list leaves out further states, from −0.2 up."]}}